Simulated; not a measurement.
{"formula": "La2O2Te", "space_group": "I4/mmm", "property": "a calculation that gave no result", "of": "relaxed structure and ground state", "method": {"name": "HSE06", "program": "VASP 6.6.1", "in_general": "The crystal is relaxed with density functional theory in VASP, a plane-wave PAW code, using HSE06, a hybrid functional with a quarter of exact exchange at short range, with spin. DFT starts from a learned potential's guess (PET-MAD or PET-OMat) where that lies near the starting structure, and from the starting structure too where the guess goes far. A few collinear magnetic orders are tried wherever a moment survives, and the relaxation keeps the starting symmetry unless such an order lowers it. All this is at 0 K, for perfectly ordered crystals, without zero-point energy, spin–orbit coupling, a Hubbard U or long-range dispersion forces. VASP gives the energies, forces and stresses, and our own optimiser moves the atoms and the cell, with the stress corrected for the finite cutoff."}, "notes": ["Its times may leave out other runs that it had begun."], "structure": {"relaxed_in": null, "starting_structure": "a measured one from the Crystallography Open Database", "before_relaxation": {"space_group": "I4/mmm", "cell": {"a": 4.123, "c": 13.096}, "sites": [["La", "4e", 0, 0, 0.3417], ["O", "4d", 0, 0.5, 0.25], ["Te", "2a", 0, 0, 0]]}}, "notes_on_the_results": {"notes": ["The electrons did not reach self-consistency."]}, "run_times": {"this_calculation": ["VASP, r²SCAN single point, 2 runs (5 atoms): 87 s (200 k-points) and 2.0 min (75 k-points, spin-polarised, light settings) on 4 vCPUs (AMD EPYC).", "The learned potential PET-OMat, finite-difference Hessian to precondition DFT's relaxation, 2 runs (5 atoms): 11 to 13 s each on 4 vCPUs (Intel Xeon).", "VASP, r²SCAN relaxation (5 atoms, 75 k-points, 4 steps): 3.6 min on 4 vCPUs (AMD EPYC).", "VASP, HSE06 relaxation, with its SCF unconverged (5 atoms, 32 k-points): 80 min on 16 vCPUs (AMD EPYC).", "VASP, check of an input that wasn't run, unfinished: 2 s on 16 vCPUs (Intel Xeon).", "Together these used 22 vCPU-hours."]}}